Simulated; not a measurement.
{"formula": "Mg2Ir2Ga", "space_group": "Immm", "property": "electric field gradients and quadrupole couplings", "method": {"name": "r²SCAN", "program": "dft", "known_error": "These runs use's own PAW data, which differ from the ground state's."}, "notes": ["The gradients are for atoms at rest. Vzz is the tensor's principal value of largest size. A coupling is the size of eQVzz/h, for the isotope's tabulated quadrupole moment Q (Stone, IAEA, INDC(NDS)-0833, 2021).", "Spin–orbit coupling is left out, which can move the gradients at and beside Ir. In our tests it moved some heavy elements' by next to nothing, and Bi's in Bi₂Se₃ by over half."], "caution": "Some of these results are doubtful; see the notes after them.", "values": {"sites": {"Mg": {"Vzz_1e21_V_per_m2": -1.7, "asymmetry": 0.53, "isotope": "25Mg", "quadrupole_coupling_size_MHz": 8.2, "highest_NQR_line_MHz": 2.34}, "Ir": {"Vzz_1e21_V_per_m2": -39.2, "asymmetry": 0.25, "Vzz_axis": "along b (towards a neighbouring Ir)", "isotope": "191Ir", "quadrupole_coupling_size_MHz": 773, "highest_NQR_line_MHz": 390}, "Ga": {"Vzz_1e21_V_per_m2": 18.9, "asymmetry": 0.56, "isotope": "69Ga", "quadrupole_coupling_size_MHz": 78.0, "highest_NQR_line_MHz": 41.0}}}, "structure": {"cell": {"a": 3.893, "b": 5.585, "c": 7.757}, "sites": [["Mg", "4i", 0, 0, 0.2988], ["Ir", "4g", 0, 0.2722, 0], ["Ga", "2b", 0, 0.5, 0.5]], "relaxed_in": "r²SCAN", "starting_structure": "a calculated one from the Alexandria database"}, "ground_state": {"method": "r²SCAN", "program": "dft", "energy_above_hull_meV_per_atom": 36, "magnetic_order": "none"}, "notes_on_the_results": {"notes": ["By Löwdin's projections in the DFT code, Ir's d orbitals hold 8.44 electrons, and dxy + dx²−y² − (dxz + dyz)/2 − dz² is +0.29, with z along the axis of Vzz. These counts move charge from anions to cations, so they compare only between sites with like neighbours, and to about 0.03 electron. A positive imbalance makes Vzz more positive, but uneven p orbitals, which aren't counted, often outweigh it.", "The gradient at Ir is less sure than the known error says.", "At Mg and Ga, a coarser mesh of k-points may change the gradient by up to a quarter, or by 0.04 × 10²¹ V/m² where it is small.", "The remaining notes are on the crystal's structure and ground state.", "The crystal lies 36 meV per atom above another structure of this formula, one from OQMD in space group P4/mbm."]}, "run_times": {"this_property": ["r²SCAN single point with electric field gradients (5 atoms, 5,184 k-points): 98 s on 4 vCPUs (Intel Xeon).", "r²SCAN single point with electric field gradients on a coarser k-mesh as a check (5 atoms, 2,048 k-points): 46 s on 4 vCPUs (Intel Xeon).", "r²SCAN single point (5 atoms, 1,215 k-points): 21 s on 4 vCPUs (AMD EPYC).", "Together these used 11 vCPU-minutes."]}}